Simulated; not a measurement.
{"formula": "Y2O3", "space_group": "Ia-3", "property": "the elastic constants, and the bulk, shear and Young's moduli, in HSE06", "method": {"name": "small strains in HSE06, starting from the crystal as relaxed in HSE06", "program": "dft", "run_in": "HSE06", "as_run": ["The DFT code strained the relaxed crystal in HSE06. Its stresses are corrected for a coarse k-mesh by runs of r²SCAN."], "in_general": "The crystal is relaxed in HSE06, with D3 dispersion if its ground state is in HSE06+D3 or has layers, chains or molecules, and strained slightly along each independent direction, in its magnetic order. Each cell's atoms are relaxed on a coarse k-mesh, and r²SCAN's change of stress on a fine one corrects for that, except in magnetic, correlated or nearly gapless insulators. The moduli are Hill's means at 0 K. The DFT code relaxes the crystal and each strained cell's atoms, and gives the stresses. Our own scripts combine them and fit the constants."}, "notes": ["The DFT code strained the relaxed crystal in HSE06. Its stresses are corrected for a coarse k-mesh by runs of r²SCAN."], "structure": {"cell": {"a": 10.588}, "sites": [["Y", "8a", 0, 0, 0], ["Y", "24d", 0.2828, 0, 0.25], ["O", "48e", 0.0984, 0.1406, 0.63]], "relaxed_in": "HSE06", "starting_structure": "a measured one from the Crystallography Open Database"}, "values": {"bulk_modulus_in_HSE06_in_GPa": 149, "shear_modulus_in_HSE06_in_GPa": 68, "Young's_modulus_in_HSE06_in_GPa": 177}, "notes_on_the_results": {"notes": ["Elastic constants in GPa (atoms relaxed under strains of about 1%): C₁₁ = 226, C₁₂ = 111, C₄₄ = 76.4.", "A polycrystal, by Hill's mean: bulk modulus 149 GPa, shear modulus 68.2 GPa, Young's modulus 177 GPa, Poisson's ratio 0.30.", "Held at HSE06's lattice and not its own, and with its atoms relaxed, r²SCAN gives a bulk modulus of 153 GPa and a shear modulus of 66.2 GPa."]}, "run_times": {"this_calculation": ["r²SCAN relaxation in a fixed cell for the elastic constants, 3 runs (40 atoms, 32 k-points): from 40 s to 48 s (both of those: 4 steps) on 16 vCPUs, summing to 2.2 min.", "HSE06 relaxation in a fixed cell for the elastic constants, 2 runs (40 atoms, 2×2×2 k-mesh, 5 steps): 5.3 to 7.8 min each on 16 vCPUs.", "r²SCAN single point for the elastic constants, 2 runs (40 atoms, 2×2×2 k-mesh): 12 to 29 s each on 4 vCPUs.", "r²SCAN single point for the elastic constants, 2 runs (40 atoms, 32 k-points): 9 to 11 s each on 16 vCPUs (AMD EPYC).", "Together these used 4.2 vCPU-hours."]}}